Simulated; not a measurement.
{"formula": "KCaMoF6", "space_group": "P-31c", "property": "magnetocrystalline anisotropy and orbital moments", "method": {"name": "r²SCAN with spin–orbit coupling, in the projected form, by second variation", "program": "dft", "known_error": "On insulators with first-row d³ or high-spin d⁵ ions in our tests, it missed the measured anisotropy by up to 0.35 meV per magnetic atom. On eight of those in the DFT code, second variation missed by up to 0.13 meV, which was half of that crystal's measured value, and gave the wrong sign for one with a tiny anisotropy. r²SCAN has no unique form for spins that can tilt. On 60 random magnets with small cells, in the DFT code but with older PAW data and coarser k-meshes, the spin–orbit part in its multicollinear form, which we trust less, differed from the projected form's by a median of 21%, and had the other sign for 6. In the projected form, second variation came within 10% of self-consistent runs for 56 of the 58 of those that had both."}, "notes": ["These values belong to the calculated collinear order, which may well not be the real one, and another order would have others.", "The anisotropy field is 2K/M, the magnetic hardness is √(K/μ₀M²), and the bound on the energy product is for a coercivity as large as that field.", "With 4d and 5d ions we have set three insulators against measurements, whose sizes are uncertain by a factor of two or three. For SrRu₂O₆ and NaOsO₃ r²SCAN gave the measured easy axis, but a smaller size, by up to about five times, or fifteen with canting left out. For (NH₄)₂ReF₆, with rubidium standing in for its ammonium, it gave about twice the size that a powder's susceptibility suggests, and the other sign.", "The anisotropy is for 0 K, and includes the dipolar energy. We haven't tested the orbital moments against measurements.", "The remaining notes are on the crystal's structure and ground state.", "The gap in r²SCAN+U may be too narrow, but a U on Mo or W can also open a gap in a crystal that is really a metal.", "r²SCAN+U can choose the wrong magnetic order, or give one to a crystal that really has none."], "caution": "The crystal's structure or ground state is in some doubt; see the notes after the results.", "structure": {"cell": {"a": 5.871, "c": 10.627}, "sites": [["K", "2b", 0, 0, 0], ["Ca", "2c", "1/3", "2/3", 0.25], ["Mo", "2d", "2/3", "1/3", 0.25], ["F", "12i", 0.0243, 0.377, 0.6471]], "relaxed_in": "r²SCAN+U (U = 2.7 eV on Mo)", "starting_structure": "a calculated one from the Alexandria database"}, "values": {"anisotropy_constant_MJ_per_m3": 0.72, "anisotropy_energy_meV_per_magnetic_atom": 0.71, "easy_axis": "c", "direction_is_clear_of_the_known_error": true, "anisotropy_field_T": 8.2, "magnetic_hardness_parameter": 4.3, "bound_on_the_energy_product_kJ_per_m3": 10, "spin_magnetisation_T": 0.22, "orbital_moments_μB": {"spins along c": {"Mo": -0.073}, "spins along [1 −1 0]": {"Mo": -0.065}}}, "ground_state": {"method": "r²SCAN+U", "program": "dft", "energy_above_hull_meV_per_atom": 43, "magnetic_order": "ferromagnetic", "kind_of_order_is_decided_in_this_method": false}, "notes_on_the_results": {"notes": ["Spin–orbit coupling is added to the collinear state by second variation. In r²SCAN the spin moments within atomic spheres are Mo 1.74, F 0.04 μB. This calculation leaves out the U, so its moments and gap differ from the ground state's. Without spin–orbit coupling, and on a rough k-mesh, the gap is about 3.2 eV.", "The easy axis is c. Spins at right angles to it, along [1 −1 0], cost 0.71 meV per magnetic atom more, so K = 0.72 MJ/m³.", "In meV per magnetic atom, the energy along [1 −1 0] less that along c is made of +0.71 from spin–orbit coupling in second variation and +0.00 from the dipolar fields between the atoms (without a sample's shape). Half the change in each element's spin–orbit energy is K +0.00, Ca +0.00, Mo +0.71, F +0.01. That splits what two elements cause together equally between them, and would add up to the first part if second order were exact.", "Orbital moments are means over a site's atoms, projected on orthogonalised (Löwdin) atomic orbitals, in second variation, and positive where parallel to the atom's spin.", "The dipolar part is summed over the spin density of the run without spin–orbit coupling. It leaves out each atom's field on itself, taking an atom to be all the points that lie nearest to it.", "In its projected form, r²SCAN sees the spin density only along the direction that is being tested, so a tilt of the spins away from that direction has no exchange field.", "The finest k-mesh has 384 points, with a smearing of 0.05 eV. The directions are compared by their free energies at that smearing. The PAW data and the cutoff, of 627 eV, are the defaults of the DFT code.", "The remaining notes are on the crystal's structure and ground state.", "The magnetic order is undecided, since the lowest states are too close to rank with confidence.", "The gap depends on the order: in r²SCAN+U and on the same k-points, another state, with opposed spins and no net moment, has a gap that is 0.12 eV wider."]}, "run_times": {"this_property": ["r²SCAN single point (18 atoms, 48 k-points, spin-polarised): 16 s on 4 vCPUs (Intel Xeon).", "NumPy and SciPy, dipolar sum over the spin density: 17 s on 4 vCPUs (Intel Xeon).", "r²SCAN single point with force-theorem magnetic anisotropy, continued from the converged state (18 atoms, 48 k-points, 384-point k-mesh for the non-self-consistent bands, spin-polarised): 1.9 min on 4 vCPUs (Intel Xeon).", "Together these used 9.7 vCPU-minutes."]}}